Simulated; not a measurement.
{"formula": "HfZn", "space_group": "Cmcm", "property": "orbital make-up of the electronic states", "method": {"name": "r²SCAN, with Löwdin's projections of the states", "program": "our DFT code", "known_error": "In our tests on 61 crystals, our DFT code and VASP agreed within 0.05 eV on a centre and 1 point on a share nine times in ten, but another choice of orbitals often changes a share by 10 to 60% of itself, and typically moves a centre by 0.1 eV, or by 0.3 for an early metal's d and 0.7 for a metal's p."}, "notes": ["Our DFT code projects the states on free atoms' orbitals, made orthogonal by Löwdin's method, and our own script averages over energy, so counts and shares are approximate.", "A shell's centre is the mean energy of the middle 80% of its filled states, over all its element's atoms, and its marks are the means around their 10% and 90% points. Its count includes its share of the bonds, so a formally empty shell has one too.", "In our tests against measurement (in arXiv:1505.05245 and arXiv:2007.11150), r²SCAN put the d states of Zn and Cd 1.6 to 3.2 eV too high.", "Energies are from the Fermi level, and states are counted down to −17 eV. A shell may have gaps between its marks, so its centre is a mean and needn't be a level. Weight in a distant band can pull a mark far out, and the centre too.", "Densities of states are of both spins, and are converged to about 5%, except beside narrow peaks and in dips. Those at the Fermi level are averaged over about 0.1 eV, so beside a steep edge they take in its tail.", "The rest of the states lies in shells that aren't named, such as most elements' outer s, or in no orbital, as between the atoms. Most metals' empty p shells aren't projected on, so their neighbours' counts and shares take in part of that weight.", "These states are calculated without spin–orbit coupling, which would split Hf 5d."], "caution": "The crystal's structure or ground state is in some doubt; see the notes after the results.", "structure": {"cell": {"a": 3.295, "b": 10.712, "c": 4.105}, "sites": [["Hf", "4c", 0, 0.1645, 0.25], ["Zn", "4c", 0, 0.4318, 0.25]], "relaxed_in": "r²SCAN", "starting_structure": "a calculated one from the Alexandria database"}, "values": {"filled_shells": {"Hf 5d": {"electrons_per_atom": 3.4, "centre_eV": -1.64, "lower_mark_eV": -5.1, "upper_mark_eV": -0.2}, "Zn 3d": {"electrons_per_atom": 9.9, "centre_eV": -7.28, "lower_mark_eV": -7.7, "upper_mark_eV": -6.9}}, "states_at_the_fermi_level_per_eV_per_atom": 0.77, "mean_states_per_eV_per_atom_in_ranges_from_the_fermi_level": {"−1.5 to 0 eV": 0.82, "−0.3 to 0 eV": 1.0, "0 to 0.3 eV": 0.73, "0 to 1.5 eV": 0.56}, "shares_at_the_fermi_level_percent": {"Hf 5d": 77, "Zn 3d": 2, "the rest": 22}, "states_at_the_fermi_level_per_eV_per_atom_of_its_element": {"Hf 5d": 1.18, "Zn 3d": 0.028}}, "ground_state": {"method": "r²SCAN", "program": "our DFT code", "energy_above_hull_meV_per_atom": 26, "magnetic_order": "none"}, "notes_on_the_results": {"notes": ["Within 1.5 eV of the Fermi level the density of states, per eV and atom and averaged over about 0.1 eV, is highest (1.18) at −0.25 eV. It stays above half of that from −1.13 to +0.47 eV. Within 1.5 eV of the Fermi level it is lowest (0.37) at the upper end of that range.", "The remaining notes are on the crystal's structure and ground state.", "Another structure of this formula, one from the Materials Project in space group Pm-3m, lies 15 meV per atom below the crystal."]}, "run_times": {"this_property": ["Our DFT code, r²SCAN single point with density of states (4 atoms, 1,089 k-points, 7,056-point k-mesh for the density of states): 16 s on 16 vCPUs (AMD EPYC)."]}}